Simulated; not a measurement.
{"formula": "Ag2RuCl6", "space_group": "P-1", "property": "altermagnetism and spin splitting", "method": {"name": "r²SCAN+rVV10", "program": "dft", "known_error": "Its classing of a given order agreed with a second analysis for all 137 antiferromagnets in our tests, so it is as sure as the calculated order and structure."}, "notes": ["These values belong to the calculated collinear order, which may well not be the real one, and another order would have others.", "The remaining notes are on the crystal's structure and ground state.", "Without a U, the gap in r²SCAN+rVV10 of a compound with moments on an open d shell can be several times too narrow.", "r²SCAN+rVV10 can choose the wrong magnetic order, or give one to a crystal that really has none."], "caution": "The crystal's structure or ground state is in some doubt; see the notes after the results.", "structure": {"cell": {"a": 6.272, "b": 6.313, "c": 6.516, "alpha": 61.83, "beta": 63.71, "gamma": 66.88}, "sites": [["Ag", "2i", 0.2275, 0.3147, 0.2596], ["Ru", "1a", 0, 0, 0], ["Cl", "2i", 0.1785, 0.3285, 0.6956], ["Cl", "2i", 0.2289, 0.9217, 0.2373], ["Cl", "2i", 0.3095, 0.7241, 0.8174]], "relaxed_in": "r²SCAN+rVV10", "starting_structure": "a calculated one, made by putting other elements into a structure from the Materials Project or the Crystallography Open Database and relaxing it with the learned potential PET-OMat"}, "values": {"is_altermagnet": false, "largest_spin_moment_within_a_sphere_μB": 1.19}, "ground_state": {"method": "r²SCAN+rVV10", "program": "dft", "energy_above_hull_meV_per_atom": 0, "magnetic_order": "antiferromagnetic", "kind_of_order_is_decided_in_this_method": false}, "notes_on_the_results": {"notes": ["In the calculated order, spins are opposed in all of the Ru–Ru pairs at 6.27 Å and in all at 6.31 Å. The real crystal's pattern can be another.", "It isn't an altermagnet, since a translation takes one spin's atoms to the other's, which makes the two spins' bands the same at every k-point. None of the orders that were searched is one.", "The remaining notes are on the crystal's structure and ground state.", "The crystal's relaxation began in space group R-3 with 9 atoms in the primitive cell, and didn't keep that symmetry.", "The magnetic order is undecided, since the states that were compared may fill their orbitals differently.", "The ground state leaves out spin–orbit coupling, which is strong on Ru, and can change or remove the moments, and with them the order and any gap."]}}